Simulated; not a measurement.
{"formula": "Os", "space_group": "P6_3/mmc", "property": "the elastic constants, and the bulk, shear and Young's moduli", "method": {"name": "small strains, starting from the crystal as relaxed in r²SCAN+rVV10", "program": "our DFT code", "run_in": "r²SCAN+rVV10", "as_run": ["Our DFT code strained the relaxed crystal, in r²SCAN+rVV10."], "in_general": "The cell is strained slightly along each independent direction, its atoms are relaxed, and the elastic constants are read from the stresses, in the ground state's own method and magnetic order. The moduli are Hill's means for a dense polycrystal at 0 K. They say how a perfect crystal gives at first, and nothing of when it yields or breaks. Our DFT code, VASP or ABINIT gives the forces and stresses, and our own scripts fit the constants to them. Outside our DFT code they also relax the atoms, and they correct VASP's stress for its cutoff."}, "notes": ["Our DFT code strained the relaxed crystal, in r²SCAN+rVV10."], "structure": {"cell": {"a": 2.731, "c": 4.308}, "sites": [["Os", "2c", "1/3", "2/3", 0.25]], "relaxed_in": "r²SCAN+rVV10", "starting_structure": "a measured one from the Crystallography Open Database"}, "values": {"bulk_modulus_in_GPa": 442, "shear_modulus_in_GPa": 288, "Young's_modulus_in_GPa": 710}, "notes_on_the_results": {"notes": ["Elastic constants in GPa (atoms relaxed under strains of about 2%, x along a and y in the plane of a and b): C₁₁ = 809, C₁₂ = 247, C₁₃ = 240, C₃₃ = 912, C₄₄ = 281.", "A polycrystal, by Hill's mean: bulk modulus 442 GPa, shear modulus 288 GPa, Young's modulus 710 GPa, Poisson's ratio 0.23."]}, "run_times": {"this_calculation": ["Our DFT code, r²SCAN+rVV10 relaxation in a fixed cell for the elastic constants, 4 runs (2 atoms, 17,100 k-points): from 4 s (1 step) to 59 s (3 steps) on 16 vCPUs, summing to 1.7 min."]}}